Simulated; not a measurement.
{"material": "β-Ga₂O₃/β-Al₀.₅In₀.₂₅Ga₁.₂₅O₃ on β-Al₀.₂₅Ga₁.₇₅O₃(010)", "family": "junctions of β-Ga₂O₃'s alloys", "design": {"substrate": "beta-Al0.25Ga1.75O3", "face": "010", "first": "beta-Ga2O3", "second": "beta-Al0.5In0.25Ga1.25O3"}, "junction": "β-Ga₂O₃/β-Al₀.₅In₀.₂₅Ga₁.₂₅O₃ on β-Al₀.₂₅Ga₁.₇₅O₃(010)", "structure": "β-gallia", "substrate": "β-Al₀.₂₅Ga₁.₇₅O₃", "face": "(010)", "method": {"program": "dft", "version": "0.2.0 for most permittivities and relaxations of superlattices", "settings": "PAW at 520 eV. Each layer is relaxed in r²SCAN as a strained bulk crystal. Its band edges are those of a dielectric-dependent hybrid, which is PBE0 with its share of exact exchange set once to the inverse of the layer's electronic permittivity in r²SCAN. r²SCAN adds the shifts from a finer k-mesh and from spin–orbit coupling. The potentials at the atoms of an r²SCAN superlattice line up the two layers, whose middles are held while the interfaces relax, and the barriers are the mean of its two interfaces'."}, "check_against_measurements": {"summary": "The barrier for electrons was compared with 10 measured junctions of β-(Al,Ga)₂O₃ on β-Ga₂O₃ (Bhuiyan et al., 2020, 2021 and 2023; Wakabayashi et al., 2018), each a valence offset from photoemission plus measured gaps, with up to 52% Al, which was rounded to eighths. Its mean error was 0.07 eV in a value and 0.12 eV in a change between two junctions, but nine of the ten come from one laboratory and are uncertain by 0.15 to 0.2 eV, and four are on (100), which isn't offered here since its calculated value depends by up to 0.2 eV on where the alloy's cell is cut. The barrier for holes, on which the type of alignment rests, failed its check, and the face's effect, alloys with In or more Al, other substrates and the gaps are unchecked.", "properties": {"barrier for electrons": {"bar": "met", "least_change_taken_as_resolved": "0.2 eV"}}, "failed": {"barrier for holes": "an error in a change of 0.133 eV, against a bar of 0.06 and 0.125 for predicting no change"}}, "warnings": "An alloy is one small ordered cell, the interfaces are undoped, and the atoms don't vibrate. Whether a layer could be grown, or would relax its strain, separate or take another structure, is untested.", "definitions": "The barrier for electrons is the second layer's conduction edge less the first's, and that for holes is the first's valence edge less the second's. Of the four methods, the last is the result, and the only one that the check against measurements speaks of. The substrate only sets the lattice in the plane. Strain is positive under tension, against a lattice that in an alloy is interpolated linearly between calculated ones.", "barriers_from_the_first_layer_into_the_second_eV": {"r²SCAN": {"electrons": 0.212, "holes": -0.216}, "HSE06": {"electrons": 0.169, "holes": -0.217}, "dielectric-dependent hybrid": {"electrons": 0.217, "holes": -0.13}, "that hybrid with spin–orbit coupling": {"electrons": 0.217, "holes": -0.13}}, "calculated_alignment": "staggered (type II)", "layers": [{"material": "β-Ga₂O₃", "is_an_ordered_model_of_an_alloy": false, "strains_along_the_cell_vectors_in_the_plane_percent": [-0.41, -0.46], "principal_strains_in_the_plane_percent": [-0.48, -0.41], "strain_along_the_growth_percent": 0.27, "mean_bonds_A": {"Ga–O": 1.994, "Ga–O in tetrahedra": 1.841}, "electronic_permittivity_r2scan": 3.76, "share_of_exact_exchange": 0.266, "orbitals_of_the_edges_r2scan": {"valence": {"O 2p": 0.986, "Ga 4p": 0.005, "Ga 3d": 0.007}, "conduction": {"O 2s": 0.32, "O 2p": 0.01, "Ga 4s": 0.66, "Ga 4p": 0.01}}, "gap_eV": {"r²SCAN": 3.076, "HSE06": 4.225, "dielectric-dependent hybrid": 5.106, "that hybrid with spin–orbit coupling": 5.107}, "structure_before_relaxing_A": {"symbols": ["O", "O", "O", "O", "O", "O", "O", "O", "O", "O", "O", "O", "Ga", "Ga", "Ga", "Ga", "Ga", "Ga", "Ga", "Ga"], "cell": [[5.785, 0.0, 0.0], [-2.9179, 11.843862, 0.0], [0.0, 0.0, 3.047079]], "positions": [[0.154896, 1.954237, 0.0], [2.752158, 2.048988, 0.0], [0.039466, 5.874555, 0.0], [2.827633, 5.969306, 0.0], [0.114941, 9.794874, 0.0], [2.712203, 9.889625, 0.0], [4.286583, 0.047375, 1.523539], [1.573892, 3.872943, 1.523539], [4.171153, 3.967694, 1.523539], [-1.304054, 7.876168, 1.523539], [1.293208, 7.970919, 1.523539], [-1.419484, 11.796486, 1.523539], [2.976424, 4.026913, 0.0], [-0.109324, 7.816949, 0.0], [1.349626, 1.895018, 1.523539], [1.517474, 9.948844, 1.523539], [4.336464, 1.065948, 0.0], [-1.469364, 10.777914, 0.0], [-0.010414, 4.855983, 1.523539], [2.877514, 6.987878, 1.523539]]}, "structure_after_relaxing_A": {"symbols": ["O", "O", "O", "O", "O", "O", "O", "O", "O", "O", "O", "O", "Ga", "Ga", "Ga", "Ga", "Ga", "Ga", "Ga", "Ga"], "cell": [[5.785, 0.0, 0.0], [-2.9179, 11.843862, 0.0], [0.0, 0.0, 3.047164]], "positions": [[0.150551, 1.952329, -0.0], [2.751075, 2.05019, -0.0], [0.031508, 5.878118, -0.0], [2.835592, 5.965744, -0.0], [0.116024, 9.793672, -0.0], [2.716549, 9.891533, -0.0], [4.294542, 0.043813, 1.523582], [1.574974, 3.871741, 1.523582], [4.175499, 3.969602, 1.523582], [-1.3084, 7.87426, 1.523582], [1.292125, 7.972121, 1.523582], [-1.427442, 11.800049, 1.523582], [2.973762, 4.039016, -0.0], [-0.106662, 7.804845, 0.0], [1.352288, 1.882915, 1.523582], [1.514812, 9.960947, 1.523582], [4.333182, 1.069778, -0.0], [-1.466082, 10.774084, 0.0], [-0.007132, 4.852153, 1.523582], [2.874232, 6.991709, 1.523582]]}}, {"material": "β-Al₀.₅In₀.₂₅Ga₁.₂₅O₃", "is_an_ordered_model_of_an_alloy": true, "strains_along_the_cell_vectors_in_the_plane_percent": [-0.5, -1.02], "principal_strains_in_the_plane_percent": [-1.34, -0.37], "strain_along_the_growth_percent": 0.29, "mean_bonds_A": {"In–O": 2.126, "Ga–O": 1.99, "Al–O": 1.95, "Ga–O in tetrahedra": 1.84}, "electronic_permittivity_r2scan": 3.58, "share_of_exact_exchange": 0.279, "orbitals_of_the_edges_r2scan": {"valence": {"O 2p": 0.983, "Ga 3d": 0.01}, "conduction": {"O 2s": 0.297, "O 2p": 0.066, "In 5s": 0.132, "Ga 4s": 0.417, "Ga 4p": 0.006, "Al 3s": 0.076}}, "gap_eV": {"r²SCAN": 3.073, "HSE06": 4.176, "dielectric-dependent hybrid": 5.193, "that hybrid with spin–orbit coupling": 5.194}, "structure_before_relaxing_A": {"symbols": ["O", "O", "O", "O", "O", "O", "O", "O", "O", "O", "O", "O", "In", "Ga", "Al", "Al", "Ga", "Ga", "Ga", "Ga"], "cell": [[5.785, 0.0, 0.0], [-2.9179, 11.843862, 0.0], [0.0, 0.0, 3.069803]], "positions": [[0.154896, 1.954237, 0.0], [2.752158, 2.048988, 0.0], [0.039466, 5.874555, 0.0], [2.827633, 5.969306, 0.0], [0.114941, 9.794874, 0.0], [2.712203, 9.889625, 0.0], [4.286583, 0.047375, 1.534902], [1.573892, 3.872943, 1.534902], [4.171153, 3.967694, 1.534902], [-1.304054, 7.876168, 1.534902], [1.293208, 7.970919, 1.534902], [-1.419484, 11.796486, 1.534902], [2.976424, 4.026913, 0.0], [-0.109324, 7.816949, 0.0], [1.349626, 1.895018, 1.534902], [1.517474, 9.948844, 1.534902], [4.336464, 1.065948, 0.0], [-1.469364, 10.777914, 0.0], [-0.010414, 4.855983, 1.534902], [2.877514, 6.987878, 1.534902]]}, "structure_after_relaxing_A": {"symbols": ["O", "O", "O", "O", "O", "O", "O", "O", "O", "O", "O", "O", "In", "Ga", "Al", "Al", "Ga", "Ga", "Ga", "Ga"], "cell": [[5.785, 0.0, 0.0], [-2.9179, 11.843862, 0.0], [0.0, 0.0, 3.06286]], "positions": [[0.166501, 1.79591, 0.0], [2.662642, 1.873392, -0.0], [0.095559, 5.942788, 0.0], [2.864087, 6.143735, 0.0], [0.147391, 9.852671, 0.0], [2.654776, 9.911209, -0.0], [4.281964, -0.033539, 1.53143], [1.453389, 3.731628, 1.53143], [4.337313, 3.902423, 1.53143], [-1.253428, 7.962768, 1.53143], [1.307739, 8.093799, 1.53143], [-1.467453, 11.770828, 1.53143], [2.954155, 4.025405, -0.0], [-0.065443, 7.886602, 0.0], [1.286705, 1.766247, 1.53143], [1.49966, 9.991771, 1.53143], [4.305076, 0.985147, -0.0], [-1.495711, 10.758124, -0.0], [0.034602, 4.918531, 1.53143], [2.901472, 7.159181, 1.53143]]}}], "superlattice": {"thicknesses_A": {"β-Al₀.₅In₀.₂₅Ga₁.₂₅O₃": 10.7, "β-Ga₂O₃": 10.7}, "atoms_held": [2, 5, 9, 12, 16, 19, 22, 25, 29, 32, 36, 39, 44, 47, 50, 53, 58, 61, 64, 67, 71, 74, 78, 81, 85, 88, 93, 96, 100, 103, 107, 110, 113, 116, 121, 124, 127, 130, 135, 138], "structure_before_relaxing_A": {"symbols": ["O", "O", "O", "O", "O", "O", "O", "O", "O", "O", "O", "O", "O", "O", "O", "O", "O", "O", "O", "O", "O", "O", "O", "O", "O", "O", "O", "O", "O", "O", "O", "O", "O", "O", "O", "O", "O", "O", "O", "O", "O", "O", "In", "In", "In", "In", "Ga", "Ga", "Ga", "Al", "Al", "Al", "Al", "Al", "Al", "Al", "Ga", "Ga", "Ga", "Ga", "Ga", "Ga", "Ga", "Ga", "Ga", "Ga", "Ga", "Ga", "Ga", "Ga", "O", "O", "O", "O", "O", "O", "O", "O", "O", "O", "O", "O", "O", "O", "O", "O", "O", "O", "O", "O", "O", "O", "O", "O", "O", "O", "O", "O", "O", "O", "O", "O", "O", "O", "O", "O", "O", "O", "O", "O", "O", "O", "Ga", "Ga", "Ga", "Ga", "Ga", "Ga", "Ga", "Ga", "Ga", "Ga", "Ga", "Ga", "Ga", "Ga", "Ga", "Ga", "Ga", "Ga", "Ga", "Ga", "Ga", "Ga", "Ga", "Ga", "Ga", "Ga", "Ga", "Ga"], "cell": [[5.785, 0.0, 0.0], [-2.9179, 11.843862, 0.0], [0.0, 0.0, 21.385084]], "positions": [[0.166501, 1.79591, 0.0], [0.166501, 1.79591, 3.06286], [0.166501, 1.79591, 6.12572], [0.166501, 1.79591, 9.18858], [2.662642, 1.873392, 3.06286], [2.662642, 1.873392, 6.12572], [2.662642, 1.873392, 9.18858], [0.095559, 5.942788, 0.0], [0.095559, 5.942788, 3.06286], [0.095559, 5.942788, 6.12572], [0.095559, 5.942788, 9.18858], [2.864087, 6.143735, 3.06286], [2.864087, 6.143735, 6.12572], [2.864087, 6.143735, 9.18858], [0.147391, 9.852671, 0.0], [0.147391, 9.852671, 3.06286], [0.147391, 9.852671, 6.12572], [0.147391, 9.852671, 9.18858], [2.654776, 9.911209, 3.06286], [2.654776, 9.911209, 6.12572], [2.654776, 9.911209, 9.18858], [1.364064, 11.810323, 1.53143], [1.364064, 11.810323, 4.59429], [1.364064, 11.810323, 7.65715], [1.453389, 3.731628, 1.53143], [1.453389, 3.731628, 4.59429], [1.453389, 3.731628, 7.65715], [1.453389, 3.731628, 10.72001], [4.337313, 3.902423, 1.53143], [4.337313, 3.902423, 4.59429], [4.337313, 3.902423, 7.65715], [-1.253428, 7.962768, 1.53143], [-1.253428, 7.962768, 4.59429], [-1.253428, 7.962768, 7.65715], [-1.253428, 7.962768, 10.72001], [1.307739, 8.093799, 1.53143], [1.307739, 8.093799, 4.59429], [1.307739, 8.093799, 7.65715], [-1.467453, 11.770828, 1.53143], [-1.467453, 11.770828, 4.59429], [-1.467453, 11.770828, 7.65715], [-1.467453, 11.770828, 10.72001], [2.954155, 4.025405, 0.0], [2.954155, 4.025405, 3.06286], [2.954155, 4.025405, 6.12572], [2.954155, 4.025405, 9.18858], [-0.065443, 7.886602, 3.06286], [-0.065443, 7.886602, 6.12572], [-0.065443, 7.886602, 9.18858], [1.286705, 1.766247, 1.53143], [1.286705, 1.766247, 4.59429], [1.286705, 1.766247, 7.65715], [1.49966, 9.991771, 1.53143], [1.49966, 9.991771, 4.59429], [1.49966, 9.991771, 7.65715], [1.49966, 9.991771, 10.72001], [4.305076, 0.985147, 0.0], [4.305076, 0.985147, 3.06286], [4.305076, 0.985147, 6.12572], [4.305076, 0.985147, 9.18858], [-1.495711, 10.758124, 3.06286], [-1.495711, 10.758124, 6.12572], [-1.495711, 10.758124, 9.18858], [0.034602, 4.918531, 1.53143], [0.034602, 4.918531, 4.59429], [0.034602, 4.918531, 7.65715], [2.901472, 7.159181, 1.53143], [2.901472, 7.159181, 4.59429], [2.901472, 7.159181, 7.65715], [2.901472, 7.159181, 10.72001], [0.150551, 1.952329, 12.243592], [0.150551, 1.952329, 15.290756], [0.150551, 1.952329, 18.33792], [2.751075, 2.05019, 12.243592], [2.751075, 2.05019, 15.290756], [2.751075, 2.05019, 18.33792], [2.751075, 2.05019, 0.0], [0.031508, 5.878118, 12.243592], [0.031508, 5.878118, 15.290756], [0.031508, 5.878118, 18.33792], [2.835592, 5.965744, 12.243592], [2.835592, 5.965744, 15.290756], [2.835592, 5.965744, 18.33792], [2.835592, 5.965744, 0.0], [0.116024, 9.793672, 12.243592], [0.116024, 9.793672, 15.290756], [0.116024, 9.793672, 18.33792], [2.716549, 9.891533, 12.243592], [2.716549, 9.891533, 15.290756], [2.716549, 9.891533, 18.33792], [2.716549, 9.891533, 0.0], [4.294542, 0.043813, 10.72001], [4.294542, 0.043813, 13.767174], [4.294542, 0.043813, 16.814338], [4.294542, 0.043813, 19.861502], [1.574974, 3.871741, 13.767174], [1.574974, 3.871741, 16.814338], [1.574974, 3.871741, 19.861502], [4.175499, 3.969602, 10.72001], [4.175499, 3.969602, 13.767174], [4.175499, 3.969602, 16.814338], [4.175499, 3.969602, 19.861502], [-1.3084, 7.87426, 13.767174], [-1.3084, 7.87426, 16.814338], [-1.3084, 7.87426, 19.861502], [1.292125, 7.972121, 10.72001], [1.292125, 7.972121, 13.767174], [1.292125, 7.972121, 16.814338], [1.292125, 7.972121, 19.861502], [-1.427442, 11.800049, 13.767174], [-1.427442, 11.800049, 16.814338], [-1.427442, 11.800049, 19.861502], [2.973762, 4.039016, 12.243592], [2.973762, 4.039016, 15.290756], [2.973762, 4.039016, 18.33792], [-0.106662, 7.804845, 12.243592], [-0.106662, 7.804845, 15.290756], [-0.106662, 7.804845, 18.33792], [-0.106662, 7.804845, 0.0], [1.352288, 1.882915, 10.72001], [1.352288, 1.882915, 13.767174], [1.352288, 1.882915, 16.814338], [1.352288, 1.882915, 19.861502], [1.514812, 9.960947, 13.767174], [1.514812, 9.960947, 16.814338], [1.514812, 9.960947, 19.861502], [4.333182, 1.069778, 12.243592], [4.333182, 1.069778, 15.290756], [4.333182, 1.069778, 18.33792], [-1.466082, 10.774084, 12.243592], [-1.466082, 10.774084, 15.290756], [-1.466082, 10.774084, 18.33792], [-1.466082, 10.774084, 0.0], [-0.007132, 4.852153, 10.72001], [-0.007132, 4.852153, 13.767174], [-0.007132, 4.852153, 16.814338], [-0.007132, 4.852153, 19.861502], [2.874232, 6.991709, 13.767174], [2.874232, 6.991709, 16.814338], [2.874232, 6.991709, 19.861502]]}, "structure_after_relaxing_A": {"symbols": ["O", "O", "O", "O", "O", "O", "O", "O", "O", "O", "O", "O", "O", "O", "O", "O", "O", "O", "O", "O", "O", "O", "O", "O", "O", "O", "O", "O", "O", "O", "O", "O", "O", "O", "O", "O", "O", "O", "O", "O", "O", "O", "In", "In", "In", "In", "Ga", "Ga", "Ga", "Al", "Al", "Al", "Al", "Al", "Al", "Al", "Ga", "Ga", "Ga", "Ga", "Ga", "Ga", "Ga", "Ga", "Ga", "Ga", "Ga", "Ga", "Ga", "Ga", "O", "O", "O", "O", "O", "O", "O", "O", "O", "O", "O", "O", "O", "O", "O", "O", "O", "O", "O", "O", "O", "O", "O", "O", "O", "O", "O", "O", "O", "O", "O", "O", "O", "O", "O", "O", "O", "O", "O", "O", "O", "O", "Ga", "Ga", "Ga", "Ga", "Ga", "Ga", "Ga", "Ga", "Ga", "Ga", "Ga", "Ga", "Ga", "Ga", "Ga", "Ga", "Ga", "Ga", "Ga", "Ga", "Ga", "Ga", "Ga", "Ga", "Ga", "Ga", "Ga", "Ga"], "cell": [[5.785, 0.0, 0.0], [-2.9179, 11.843862, 0.0], [0.0, 0.0, 21.385084]], "positions": [[0.145744, 1.860663, 0.071775], [0.16343, 1.809425, 3.077993], [0.166501, 1.79591, 6.12572], [0.133906, 1.851874, 9.12889], [2.662234, 1.879643, 3.078019], [2.662642, 1.873392, 6.12572], [2.68252, 1.895957, 9.132535], [0.054161, 5.902791, -0.017007], [0.091991, 5.933284, 3.06027], [0.095559, 5.942788, 6.12572], [0.058966, 5.906201, 9.211766], [2.863716, 6.143272, 3.071229], [2.864087, 6.143735, 6.12572], [2.843628, 6.134563, 9.169849], [0.133693, 9.828948, 0.057744], [0.146136, 9.850585, 3.070629], [0.147391, 9.852671, 6.12572], [0.1423, 9.835718, 9.194341], [2.656928, 9.90453, 3.07842], [2.654776, 9.911209, 6.12572], [2.646857, 9.915423, 9.172432], [1.36311, 11.804248, 1.552406], [1.364064, 11.810323, 4.59429], [1.356818, 11.798025, 7.648478], [1.472489, 3.745743, 1.528105], [1.453389, 3.731628, 4.59429], [1.469107, 3.74289, 7.66846], [1.52152, 3.829725, 10.817321], [4.336587, 3.896969, 1.515178], [4.337313, 3.902423, 4.59429], [4.329885, 3.913944, 7.673133], [-1.252894, 7.946319, 1.540383], [-1.253428, 7.962768, 4.59429], [-1.253127, 7.96066, 7.661468], [-1.282397, 7.916188, 10.72326], [1.297952, 8.076773, 1.548163], [1.307739, 8.093799, 4.59429], [1.301455, 8.08537, 7.656914], [-1.466351, 11.791044, 1.551079], [-1.467453, 11.770828, 4.59429], [-1.469865, 11.776229, 7.657036], [-1.445832, 11.762801, 10.707121], [2.978251, 4.038165, -0.041535], [2.961395, 4.035266, 3.056088], [2.954155, 4.025405, 6.12572], [2.978897, 4.038116, 9.237626], [-0.065087, 7.873416, 3.066739], [-0.065443, 7.886602, 6.12572], [-0.076688, 7.85438, 9.201174], [1.304539, 1.791992, 1.570146], [1.286705, 1.766247, 4.59429], [1.301647, 1.782941, 7.633671], [1.486324, 9.978073, 1.56907], [1.49966, 9.991771, 4.59429], [1.495469, 9.97895, 7.647603], [1.488413, 9.973285, 10.688197], [4.311855, 1.000611, 0.043405], [4.30579, 0.994033, 3.073608], [4.305076, 0.985147, 6.12572], [4.304669, 0.975931, 9.169352], [-1.496812, 10.755555, 3.068774], [-1.495711, 10.758124, 6.12572], [-1.497387, 10.745322, 9.175044], [0.039845, 4.906202, 1.529288], [0.034602, 4.918531, 4.59429], [0.04084, 4.912168, 7.659232], [2.897195, 7.160443, 1.542662], [2.901472, 7.159181, 4.59429], [2.900547, 7.157872, 7.654076], [2.880136, 7.082596, 10.736748], [0.137066, 1.88963, 12.239855], [0.150551, 1.952329, 15.290756], [0.150791, 1.906166, 18.337463], [2.738929, 2.024491, 12.245599], [2.751075, 2.05019, 15.290756], [2.737206, 2.032256, 18.341016], [2.681485, 1.898501, 0.07013], [0.057095, 5.929794, 12.270835], [0.031508, 5.878118, 15.290756], [0.054188, 5.920951, 18.309998], [2.840238, 5.984572, 12.22333], [2.835592, 5.965744, 15.290756], [2.843451, 5.981662, 18.357488], [2.847279, 6.130825, 0.031296], [0.129783, 9.816307, 12.199648], [0.116024, 9.793672, 15.290756], [0.120789, 9.807013, 18.329573], [2.674621, 9.898606, 12.172053], [2.716549, 9.891533, 15.290756], [2.713779, 9.877387, 18.348374], [2.68147, 9.896573, 0.087168], [4.285728, -0.021331, 10.716237], [4.286901, 0.035272, 13.773096], [4.294542, 0.043813, 16.814338], [4.290614, 0.036912, 19.865343], [1.56918, 3.866715, 13.772325], [1.574974, 3.871741, 16.814338], [1.524291, 3.832769, 19.768186], [4.255595, 3.938729, 10.882023], [4.178854, 3.98005, 13.791691], [4.175499, 3.969602, 16.814338], [4.258414, 3.932597, 19.70661], [-1.313849, 7.896796, 13.767516], [-1.3084, 7.87426, 16.814338], [-1.286783, 7.925545, 19.860387], [1.303562, 8.058035, 10.714594], [1.297692, 7.985919, 13.766733], [1.292125, 7.972121, 16.814338], [1.28917, 8.010426, 19.866534], [-1.438775, 11.773981, 13.755265], [-1.427442, 11.800049, 16.814338], [-1.451185, 11.753048, 19.874467], [2.962122, 4.024111, 12.297694], [2.973762, 4.039016, 15.290756], [2.960539, 4.02857, 18.295234], [-0.094863, 7.847653, 12.252535], [-0.106662, 7.804845, 15.290756], [-0.0991, 7.838568, 18.326313], [-0.082869, 7.850713, 0.000263], [1.294766, 1.823653, 10.692948], [1.343859, 1.85579, 13.754572], [1.352288, 1.882915, 16.814338], [1.301411, 1.822694, 19.886878], [1.523752, 9.967067, 13.751559], [1.514812, 9.960947, 16.814338], [1.524196, 9.979901, 19.891999], [4.308278, 1.030122, 12.227233], [4.333182, 1.069778, 15.290756], [4.31745, 1.063592, 18.340743], [-1.487593, 10.746227, 12.227933], [-1.466082, 10.774084, 15.290756], [-1.471631, 10.766218, 18.332739], [-1.483855, 10.759314, 0.036929], [0.007893, 4.898322, 10.76211], [-0.005786, 4.861526, 13.766987], [-0.007132, 4.852153, 16.814338], [0.008394, 4.895245, 19.818925], [2.876814, 6.994233, 13.763455], [2.874232, 6.991709, 16.814338], [2.887718, 7.069973, 19.845521]]}}, "run_times": ["r²SCAN relaxation of a strained layer in the DFT code, 2 runs (20 atoms): 21 to 80 s each on 16 vCPUs (AMD EPYC, Intel Xeon).", "r²SCAN bands and permittivity of a strained layer in the DFT code, 2 runs (20 atoms): 102 to 116 s each on 16 vCPUs (AMD EPYC, Intel Xeon).", "r²SCAN, HSE06, dielectric-dependent hybrid and spin–orbit levels of a strained layer in the DFT code, 2 runs (20 atoms): 98 to 137 s each on 16 vCPUs (AMD EPYC, Intel Xeon).", "r²SCAN relaxation of the superlattice (140 atoms): 171 s on 16 vCPUs (AMD EPYC)."]}